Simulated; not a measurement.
{"material": "Pm-3m ScAl₃(100) on Fm-3m TbTe(100)", "family": "joints between two conductors", "design": {"substrate": "TbTe", "film": "ScAl3", "fit": 1}, "method": "One abrupt interface between two stoichiometric slabs in vacuum, at 0 K, with the film strained to the substrate. Indices are on the axes of each space group's standard setting. Each crystal was relaxed beforehand in r²SCAN+rVV10 in VASP. The learned potential PET-MAD ranked its faces and endings, and with D3 chose the arrangement, and but for magnetic metals and some other magnets set the film's thinning and inner displacements and each slab's far face, which DFT holds as they are. r²SCAN+rVV10 in our DFT code (PAW, 480 eV, dipole correction) relaxed up to 6 Å on each side of the interface, and the same atoms of each slab alone, for up to three pairs of endings. The values are those of the pair with the highest work of separation less the cost of its two cuts, which is the potential's less what the bare slabs gain in DFT.", "check_against_measurements": {"summary": "The works were compared with published values for 30 pairs. The 6 pairs of solid elements, whose values rest on estimated surface energies, were 0.27 J/m² off (root mean square), but the 24 of a metal on a carbide, nitride or boride, mostly measured as liquid drops and then raised by 28% (the median by which the solid metals' calculated surface energies exceed their liquids' measured surface tensions), were 1.3 J/m² too high on average, and their differences hardly beat predicting none (1.15 against 1.26 J/m²). The work functions of 41 faces, nearly all of elements, were 0.31 eV off, and 0.11 eV too low on average. Works between other compounds, and the distance, are unchecked. About a fifth of the library was added after this comparison: most of its magnets, ordered alloys and semimetals, every crystal of over 24 atoms, and those with Pr, Nd or a noble gas.", "properties": {"work of separation": {"bar": "missed, with an error in a change of 1.18 J/m², against a bar of 0.45 and 1.44 for predicting no change", "least_change_taken_as_resolved": "1.45 J/m²"}, "contact potential": {"bar": "missed, with an error in a change of 0.41 eV, against a bar of 0.30 and 0.82 for predicting no change", "least_change_taken_as_resolved": "0.45 eV"}}}, "known_limit": "Where our DFT code holds a lanthanide's 4f shell in the core, it uses pslibrary's PAW files with an added f projector. That projector was set by agreement with VASP, so a repeat in VASP isn't wholly independent.", "warnings": ["The 4f electrons of Tb are held in the core, as for a trivalent atom, by pslibrary's PAW files with an added f projector that was set by agreement with VASP.", "Nothing tests how far the two crystals would react in time, or whether this interface could be grown. Other faces, endings or oxygen contents can give very different values."], "caution": "Some of these results are doubtful; see the notes after them.", "substrate": {"formula": "TbTe", "space_group": "Fm-3m", "lattice_lengths_A": [6.145, 6.145, 6.145], "face": "(100)", "cells_in_the_ending": 1, "outer_planes_before_relaxing": "TbTe, TbTe at 3.1 Å", "on_the_relaxed_bare_face": "each element's outermost atom lies at a depth of 0.0 Å for Te and 0.7 Å for Tb", "bare_work_function_eV": 3.35}, "film": {"formula": "ScAl3", "space_group": "Pm-3m", "lattice_lengths_A": [4.079, 4.079, 4.079], "face": "(100)", "cells_in_the_ending": 1, "outer_planes_before_relaxing": "Al₂, ScAl at 2.0 Å", "on_the_relaxed_bare_face": "each element's outermost atom lies at a depth of 0.0 Å for Al and 2.1 Å for Sc", "note": "The lattice lengths are the unstrained crystal's, and the bare levels the strained film's.", "bare_work_function_eV": 4.45}, "fit": "9 cells of ScAl₃(100) on 8 of TbTe(100), with [001] along [001], in 151.1 Å² and 172 atoms; the film is strained by +0.4% and +0.4% in the plane and −0.1% along its normal", "values": {"work_of_separation_J_per_m2": 1.23, "shortest_distance_across_A": 2.92, "contact_potential_eV": 1.1}, "standard_errors": {}, "definitions": {"work_of_separation_J_per_m2": "The energy to part the interface into two relaxed slabs, with the film still strained.", "shortest_distance_across_A": "The shortest distance between an atom of the substrate and one of the film.", "contact_potential_eV": "The film's work function less the substrate's, on the bare faces that join."}, "search": ["the learned potential PET-MAD, with D3's dispersion, relaxed 32 placings of 2 pairs of endings, and has a work of separation of 1.20 J/m² for this one", "TbTe ends, before relaxing and in one cell of its face, in TbTe, TbTe at 3.1 Å", "ScAl₃ ends, before relaxing and in one cell of its face, in Al₂, ScAl at 2.0 Å", "the potential has no spin, and was given Y in place of Tb"], "other_endings": ["in the same DFT with ScAl₃ ending in ScAl, Al₂ at 2.0 Å, which ranks 0.27 J/m² behind: contact potential +0.45 eV and work of separation 0.93 J/m², with a bare work function of 3.80 eV for ScAl₃ and Sc–Te nearest across (its joined cell's furthest atom, of Tb, moved 0.47 Å)"], "bonding": "shortest distance across 2.92 Å (Al–Tb, the film's atom first); contacts within 1.17 times their covalent radii and 0.7 Å of both atoms' shortest: Al–Tb 15.9 per nm² at 2.92–3.68 Å", "structure": {"cell_A": [[8.691, 8.691, 0.0], [-8.691, 8.691, 0.0], [0.0, 0.0, 38.4]], "symbols": "Tb Te Tb Te Tb Te Tb Te Tb Te Tb Te Tb Te Tb Te Tb Te Tb Te Tb Te Tb Te Tb Te Tb Te Tb Te Tb Te Tb Te Tb Te Tb Te Tb Te Tb Te Tb Te Tb Te Tb Te Tb Te Tb Te Tb Te Tb Te Tb Te Tb Te Tb Te Tb Te Sc Al Al Al Sc Al Al Al Sc Al Al Al Sc Al Al Al Sc Al Al Al Sc Al Al Al Sc Al Al Al Sc Al Al Al Sc Al Al Al Sc Al Al Al Sc Al Al Al Sc Al Al Al Sc Al Al Al Sc Al Al Al Sc Al Al Al Sc Al Al Al Sc Al Al Al Sc Al Al Al Sc Al Al Al Sc Al Al Al Sc Al Al Al Sc Al Al Al Sc Al Al Al Sc Al Al Al Sc Al Al Al Sc Al Al Al Sc Al Al Al", "substrate_atoms": 64, "positions_from_the_learned_potential_A": [[-2.16, 6.48, 8.16], [4.36, 12.99, 7.53], [4.36, 12.99, 10.64], [-2.15, 6.48, 11.09], [-2.14, 6.48, 14.1], [4.38, 12.99, 14.02], [4.24, 13.05, 18.0], [-2.17, 6.46, 17.12], [-2.16, 10.82, 8.16], [-4.33, 8.65, 7.53], [-4.33, 8.65, 10.64], [-2.15, 10.82, 11.09], [-2.15, 10.81, 14.21], [-4.32, 8.64, 14.01], [-4.38, 8.62, 18.02], [-2.15, 10.8, 17.25], [-6.5, 10.82, 8.16], [0.02, 17.34, 7.53], [0.02, 17.34, 10.64], [-6.5, 10.82, 11.09], [-6.48, 10.82, 14.08], [0.02, 17.34, 14.02], [0.08, 17.26, 17.97], [-6.51, 10.81, 17.1], [2.19, 6.48, 8.16], [0.02, 4.3, 7.53], [0.02, 4.3, 10.64], [2.19, 6.48, 11.09], [2.19, 6.47, 14.03], [0.02, 4.29, 14.02], [0.11, 4.37, 17.97], [2.2, 6.48, 17.02], [2.19, 10.82, 8.16], [0.02, 8.65, 7.53], [0.02, 8.65, 10.64], [2.19, 10.82, 11.09], [2.21, 10.82, 14.1], [0.03, 8.65, 13.99], [0.12, 8.49, 18.16], [2.17, 10.8, 17.13], [2.19, 15.17, 8.16], [0.02, 12.99, 7.53], [0.02, 12.99, 10.64], [2.19, 15.17, 11.09], [2.19, 15.16, 14.05], [0.02, 12.98, 13.99], [0.16, 13.08, 18.22], [-6.49, 6.49, 17.04], [-2.16, 15.17, 8.16], [-4.33, 12.99, 7.53], [-4.33, 12.99, 10.64], [-2.15, 15.17, 11.09], [-2.15, 15.16, 14.13], [-4.31, 12.99, 13.99], [4.17, 4.39, 18.22], [-2.17, 15.14, 17.16], [6.53, 10.82, 8.16], [4.36, 8.65, 7.53], [4.36, 8.65, 10.64], [6.54, 10.82, 11.09], [6.54, 10.81, 14.14], [4.37, 8.64, 14.02], [4.29, 8.59, 17.98], [6.53, 10.82, 17.17], [6.31, 7.51, 30.85], [0.51, 16.21, 30.87], [7.76, 8.96, 28.84], [-0.93, 14.76, 28.85], [6.31, 7.51, 26.78], [0.52, 16.2, 26.78], [7.76, 8.97, 24.74], [-0.93, 14.74, 24.76], [6.32, 7.46, 22.78], [0.51, 16.2, 22.62], [7.7, 8.93, 20.7], [-0.92, 14.83, 20.55], [0.51, 1.72, 30.85], [-5.28, 10.41, 30.87], [1.96, 3.17, 28.84], [-6.73, 8.96, 28.85], [0.51, 1.72, 26.78], [-5.28, 10.41, 26.78], [1.96, 3.18, 24.73], [-6.74, 8.96, 24.75], [0.55, 1.73, 22.71], [-5.29, 10.4, 22.68], [1.96, 3.22, 20.49], [-6.68, 8.91, 20.54], [3.41, 4.62, 30.85], [-2.38, 13.31, 30.87], [4.86, 6.07, 28.84], [-3.83, 11.86, 28.85], [3.41, 4.61, 26.78], [-2.38, 13.31, 26.78], [4.85, 6.06, 24.75], [-3.84, 11.87, 24.76], [3.42, 4.62, 22.72], [-2.38, 13.3, 22.65], [4.85, 6.22, 20.57], [-3.81, 11.69, 20.69], [0.51, 13.31, 30.85], [3.41, 13.31, 30.87], [1.96, 14.76, 28.84], [1.97, 11.86, 28.85], [0.51, 13.31, 26.78], [3.41, 13.31, 26.78], [1.95, 14.74, 24.75], [1.95, 11.87, 24.75], [0.5, 13.3, 22.74], [3.39, 13.31, 22.61], [1.96, 14.72, 20.5], [2.0, 11.89, 20.53], [-5.28, 7.51, 30.85], [-2.38, 7.52, 30.87], [-3.83, 8.96, 28.84], [-3.83, 6.07, 28.85], [-5.28, 7.51, 26.78], [-2.38, 7.51, 26.78], [-3.84, 8.95, 24.76], [-3.83, 6.05, 24.75], [-5.33, 7.47, 22.79], [-2.39, 7.5, 22.67], [-3.84, 8.94, 20.85], [-3.91, 6.14, 20.55], [-2.38, 10.41, 30.85], [0.51, 10.41, 30.87], [-0.93, 11.86, 28.84], [-0.93, 8.96, 28.85], [-2.38, 10.41, 26.78], [0.52, 10.41, 26.78], [-0.93, 11.87, 24.77], [-0.92, 8.95, 24.76], [-2.38, 10.43, 22.82], [0.51, 10.41, 22.66], [-0.99, 11.79, 20.64], [-1.08, 8.99, 20.74], [3.41, 10.41, 30.85], [6.31, 10.41, 30.87], [4.86, 11.86, 28.84], [4.86, 8.96, 28.85], [3.41, 10.41, 26.78], [6.31, 10.41, 26.78], [4.86, 11.87, 24.73], [4.86, 8.96, 24.74], [3.35, 10.43, 22.78], [6.31, 10.42, 22.65], [4.81, 11.8, 20.66], [4.88, 8.98, 20.82], [-2.38, 4.62, 30.85], [0.51, 4.62, 30.87], [-0.93, 6.07, 28.84], [-0.93, 3.17, 28.85], [-2.38, 4.61, 26.78], [0.52, 4.61, 26.78], [-0.92, 6.06, 24.73], [-0.93, 3.18, 24.72], [-2.38, 4.64, 22.69], [0.54, 4.63, 22.57], [-0.87, 6.09, 20.5], [-0.9, 3.18, 20.59], [0.51, 7.51, 30.85], [3.41, 7.52, 30.87], [1.96, 8.96, 28.84], [1.97, 6.07, 28.85], [0.51, 7.51, 26.78], [3.41, 7.51, 26.78], [1.96, 8.96, 24.75], [1.96, 6.06, 24.73], [0.53, 7.52, 22.72], [3.41, 7.52, 22.65], [2.09, 8.96, 20.56], [1.95, 6.04, 20.46]], "relaxed_positions_A": [[-2.16, 6.48, 8.16], [4.36, 12.99, 7.53], [4.36, 12.99, 10.64], [-2.15, 6.48, 11.09], [-2.15, 6.47, 14.1], [4.37, 12.99, 14.03], [4.3, 13.06, 17.96], [-2.14, 6.48, 17.12], [-2.16, 10.82, 8.16], [-4.33, 8.65, 7.53], [-4.33, 8.65, 10.64], [-2.15, 10.82, 11.09], [-2.15, 10.81, 14.2], [-4.32, 8.64, 14.03], [-4.42, 8.53, 18.0], [-2.16, 10.79, 17.24], [-6.5, 10.82, 8.16], [0.02, 17.34, 7.53], [0.02, 17.34, 10.64], [-6.5, 10.82, 11.09], [-6.5, 10.82, 14.1], [0.02, 17.34, 14.04], [0.11, 17.3, 17.96], [-6.46, 10.82, 17.12], [2.19, 6.48, 8.16], [0.02, 4.3, 7.53], [0.02, 4.3, 10.64], [2.19, 6.48, 11.09], [2.2, 6.47, 14.05], [0.03, 4.3, 14.03], [0.13, 4.38, 17.93], [2.25, 6.49, 17.05], [2.19, 10.82, 8.16], [0.02, 8.65, 7.53], [0.02, 8.65, 10.64], [2.19, 10.82, 11.09], [2.2, 10.82, 14.11], [0.02, 8.65, 14.0], [0.13, 8.5, 18.12], [2.16, 10.82, 17.14], [2.19, 15.17, 8.16], [0.02, 12.99, 7.53], [0.02, 12.99, 10.64], [2.19, 15.17, 11.09], [2.19, 15.16, 14.05], [0.01, 12.99, 13.98], [0.1, 13.04, 18.19], [-6.54, 6.43, 17.05], [-2.16, 15.17, 8.16], [-4.33, 12.99, 7.53], [-4.33, 12.99, 10.64], [-2.15, 15.17, 11.09], [-2.15, 15.17, 14.13], [-4.31, 12.99, 13.99], [4.24, 4.37, 18.16], [-2.15, 15.14, 17.17], [6.53, 10.82, 8.16], [4.36, 8.65, 7.53], [4.36, 8.65, 10.64], [6.54, 10.82, 11.09], [6.55, 10.82, 14.13], [4.37, 8.65, 14.06], [4.33, 8.64, 17.93], [6.56, 10.84, 17.14], [6.29, 7.52, 30.87], [0.5, 16.21, 30.89], [7.75, 8.97, 28.86], [-0.94, 14.76, 28.87], [6.3, 7.52, 26.8], [0.5, 16.21, 26.8], [7.75, 8.97, 24.75], [-0.94, 14.75, 24.77], [6.31, 7.47, 22.77], [0.5, 16.2, 22.63], [7.66, 8.93, 20.67], [-0.93, 14.81, 20.59], [0.5, 1.73, 30.87], [-5.29, 10.42, 30.89], [1.95, 3.18, 28.86], [-6.74, 8.97, 28.87], [0.5, 1.72, 26.8], [-5.29, 10.41, 26.8], [1.95, 3.18, 24.73], [-6.75, 8.97, 24.75], [0.53, 1.73, 22.68], [-5.3, 10.4, 22.68], [1.95, 3.25, 20.48], [-6.67, 8.9, 20.52], [3.4, 4.62, 30.87], [-2.39, 13.32, 30.89], [4.85, 6.07, 28.86], [-3.84, 11.87, 28.87], [3.4, 4.62, 26.8], [-2.39, 13.31, 26.8], [4.85, 6.06, 24.76], [-3.85, 11.87, 24.77], [3.41, 4.63, 22.71], [-2.39, 13.31, 22.68], [4.85, 6.2, 20.59], [-3.8, 11.74, 20.72], [0.5, 13.31, 30.87], [3.4, 13.32, 30.89], [1.95, 14.76, 28.86], [1.95, 11.87, 28.87], [0.5, 13.31, 26.8], [3.4, 13.31, 26.8], [1.94, 14.75, 24.75], [1.95, 11.87, 24.76], [0.49, 13.31, 22.73], [3.39, 13.31, 22.61], [1.93, 14.73, 20.54], [1.98, 11.89, 20.56], [-5.29, 7.52, 30.87], [-2.39, 7.52, 30.89], [-3.84, 8.97, 28.86], [-3.84, 6.07, 28.87], [-5.29, 7.52, 26.8], [-2.39, 7.52, 26.8], [-3.85, 8.96, 24.77], [-3.84, 6.06, 24.74], [-5.32, 7.49, 22.76], [-2.4, 7.51, 22.68], [-3.82, 8.99, 20.82], [-3.93, 6.17, 20.5], [-2.4, 10.42, 30.87], [0.5, 10.42, 30.89], [-0.95, 11.87, 28.86], [-0.94, 8.97, 28.87], [-2.39, 10.41, 26.8], [0.5, 10.41, 26.8], [-0.94, 11.87, 24.78], [-0.94, 8.96, 24.77], [-2.38, 10.43, 22.81], [0.5, 10.42, 22.68], [-0.99, 11.8, 20.69], [-1.06, 9.01, 20.75], [3.4, 10.42, 30.87], [6.3, 10.42, 30.89], [4.85, 11.87, 28.86], [4.85, 8.97, 28.87], [3.4, 10.41, 26.8], [6.3, 10.41, 26.8], [4.86, 11.87, 24.74], [4.85, 8.97, 24.76], [3.36, 10.43, 22.76], [6.3, 10.42, 22.65], [4.79, 11.75, 20.6], [4.87, 8.97, 20.79], [-2.4, 4.62, 30.87], [0.5, 4.62, 30.89], [-0.95, 6.07, 28.86], [-0.94, 3.18, 28.87], [-2.39, 4.62, 26.8], [0.5, 4.62, 26.8], [-0.94, 6.06, 24.72], [-0.94, 3.18, 24.72], [-2.39, 4.64, 22.64], [0.52, 4.63, 22.58], [-0.86, 6.09, 20.48], [-0.89, 3.18, 20.55], [0.5, 7.52, 30.87], [3.4, 7.52, 30.89], [1.95, 8.97, 28.86], [1.95, 6.07, 28.87], [0.5, 7.52, 26.8], [3.4, 7.52, 26.8], [1.94, 8.96, 24.76], [1.95, 6.06, 24.73], [0.52, 7.52, 22.71], [3.4, 7.52, 22.65], [2.06, 8.96, 20.56], [1.95, 6.05, 20.48]], "largest_force_eV_per_A": 0.032}, "notes_on_the_results": {"warnings": ["In the joined cell, through much of the slab of TbTe, some distances between neighbours have changed by about 0.3 Å beyond any strain, so it may no longer have the structure that is named."]}, "run_times": ["structure search with the learned potential PET-MAD and D3 (172 atoms): 180 s on 16 vCPUs (Intel Xeon).", "r²SCAN+rVV10 relaxation of a slab in our DFT code, 5 runs (64 to 172 atoms): 150 to 701 s each on 16 vCPUs (AMD EPYC, Intel Xeon).", "r²SCAN+rVV10 single point of a slab in our DFT code, 2 runs (172 atoms): 265 to 507 s each on 60 vCPUs (Intel Xeon).", "r²SCAN+rVV10 single point of a slab in our DFT code, 3 runs (64 to 108 atoms): 87 to 180 s each on 16 vCPUs (AMD EPYC, Intel Xeon)."]}